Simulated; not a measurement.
{"property": "core-level binding energies and their shifts (XPS)", "surface": "bare monoclinic HfO₂(001)", "species": "AlMe2Cl (chlorodimethylaluminium), adsorbed whole. Its Cl is bonded to 1 Hf of the surface; its Al is bonded to 1 O of the surface. Within the slab 1 Hf–O bond opened and 1 Hf–O bond formed.", "structure_from": "r²SCAN+rVV10 in our DFT code relaxed it, after a search with a learned potential. It's the lowest structure found in which the adsorbate stays whole, and its reactions, which may lead lower, weren't searched for. In that functional it lies at -3.39 eV from the clean slab and the free adsorbate.", "series": ["Core levels after adsorption of the methylaluminium chlorides on bare monoclinic HfO₂(001), changing the number of Cl", "Core levels after adsorption of compounds of Al on bare monoclinic HfO₂(001), changing the ligands", "Core levels after adsorption of AlMe2Cl on bare HfO₂, changing its form and face", "Core levels after adsorption of AlMe2Cl on monoclinic HfO₂(001), changing how the surface is ended"], "slab": "The slab was cut from the bulk crystal, with 4 trilayers, of which the lowest is held. Its back is bare and relaxed. Here its cell has 64 O, 32 Hf, Al, 2 C, 6 H and Cl in all, on 1.06 nm², which makes 0.95 of the added species per nm². The clean face is metastable, as a rearranged form of a slab of 96 atoms lies about 0.4 eV lower in r²SCAN+rVV10.", "definition": "A binding energy is the energy that takes one electron out of that atom's core shell, with the other electrons relaxed and the nuclei held, as in the main line of an X-ray photoelectron spectrum (XPS). It counts from the clean face's vacuum level, with the substrate's own lines held where they are on the clean face, as spectra are aligned in practice. A measured spectrum counts from the sample's Fermi level, and so lies several eV lower, so it's the distances between the lines here, the substrate's included, that compare with one. A shift is this line less the other, so that a positive one is a higher binding energy. Its initial-state part is the change in the depth of the shell's Kohn–Sham level without a hole, and its final-state part is the rest, which is negative where the hole is better screened. Satellites, multiplets and vibrations are left out.", "method": "Plane-wave PAW DFT in VASP 6.6.1, in r²SCAN, HSE06 and PBEsol, all on that one structure, with a cutoff of 450 eV, real-space projectors, Gaussian smearing of 0.05 eV, the Γ point, and the Coulomb kernel cut off across the vacuum. The PAW files are O, Hf_sv_GW, Al_GW, C, H and Cl_GW. Each energy is the difference of two self-consistent total energies, with and without the hole (ΔSCF). The hole is spherical and has no spin, and the rest of the core is frozen. The runs have no spin. The electron leaves the slab. Our own classical correction turns the thin slab, with a hole in every cell, into a thick solid with one hole. It treats the hole as a charge in a layered dielectric (after Komsa and Pasquarello, Phys. Rev. Lett. 110, 095505, 2013), whose permittivity is the slab's own answer to a field in r²SCAN. With a hole the bands' fillings are held, with few or no empty bands, so VASP's warnings of too few bands and of their order are expected. The energy is minimised until a step gains under 3 meV, or for at most 16 steps (twice, if those still gain over 30), in PBEsol from the ground state's orbitals, and then in each other functional from the last one's. That aims at the state which grows out of the ground state, though where the hole pulls an empty level down, electrons can drift into it. Charges are Bader's, from critic2, and count the hole's own. They're only a rough guide to a shift, since a hole makes its atom's basin swell, and the border between two atoms of one element moves easily. So a species' gain of Bader electrons overstates what the hole draws from the slab, most of all where its atom is bonded to the surface. A bond here is a distance within about 0.4 Å of the sum of two covalent radii.", "scale": "The calculation gives only differences, so each functional is made to match one measured line of each element, which no shift depends on: Al 2p3/2 at 72.7 eV from the Fermi level in aluminium (as given by Preobrajenski et al., 2021), with HSE06 made to match r²SCAN on AlCl3 gas instead; Cl 2p3/2 at 207.39 eV in HCl gas (as given by Beach, 1985); C 1s at 290.84 eV in CH4 gas (as given by Wang and Chong, 2025); Hf 4f7/2 at 14.2 eV from the Fermi level in hafnium (as given by the X-Ray Data Booklet), with HSE06 made to match r²SCAN on HfCl4 gas instead; O 1s at 539.9 eV in H2O gas (as given by Ozaki et al., 2016). ", "known_errors": "Our lab check was on OH, water and small molecules on oxides, half of them on TiO₂. r²SCAN missed 14 measured shifts between two lines of one element in one sample by 0.30 eV on average, or 11% of their mean size (HSE06 by 0.31 eV and PBEsol by 0.29 eV), and by 1.1 at most, and had the right sign in 14 of the 14 of 0.2 eV or more. It missed 4 distances between lines of unlike elements by 0.34 eV on average, or 0.16% (HSE06 by 0.26 eV and PBEsol by 0.53 eV), and by 0.5 at most. That met our own marks. It had no case like this one, with such a species on this sort of substrate, so these values' errors may be larger. A transition metal's own line in a compound is less sure: r²SCAN missed 6 measured shifts of Ti, Cr, Fe and Co between gases by 0.45 eV on average, or 18% (HSE06 by 0.30 eV). The scale of Al and Hf is set in a metallic crystal, and carries over to other materials less well. On such scales r²SCAN's binding energies of gases were off from measurements by -0.1 to +0.1 eV for Sn, -1.2 to -0.3 eV for Ti, -1.1 to -0.3 eV for Cr, +0.3 to +0.4 eV for Fe and +0.2 to +0.9 eV for Co (at most 0.3%), and no other element was tested. A distance between such a line and another element's has that error too, and shifts between like compounds should be surer. On the molecules by which we chose the PAW files, r²SCAN's shifts differed on average from those of all-electron PySCF, whose whole core relaxes, by 0.15 eV for Al (6%; 6 molecules; 0.09 eV in the final-state part alone), 0.09 eV for Cl (3%; 7 molecules; 0.03 eV in the final-state part alone), 0.05 eV for C (1%; 10 molecules; 0.03 eV in the final-state part alone), 0.04 eV for Hf (2%; 3 molecules; 0.25 eV in the final-state part alone) and 0.03 eV for O (2%; 8 molecules; 0.05 eV in the final-state part alone). In tests on a few insulators and semiconductors, a line moved by 0.03 eV on average and 0.16 at most with the holes twice as far apart, at the same coverage (21 holes, in PBEsol); by 0.03 eV on average and 0.10 at most with a thicker slab (9 holes, in PBEsol); by 0.01 eV on average and 0.08 at most with a finer k-mesh (15 holes, in PBEsol); by 0.03 eV on average and 0.13 at most with a cutoff of 600 eV and exact projectors (9 holes, in r²SCAN). Between our thin slabs of one compound, the distance of the substrate's own lines from each other varies by up to about 0.4 eV (0.7 in SrTiO₃). No shift of a surface species from a free molecule was checked against measurements, and such a one also has the error of the face's vacuum level. The lines are for this coverage, and include the field of the species in the other cells. In three PBEsol tests outside metals, a quarter of the coverage moved a line by 0.14 to 0.37 eV, or 14 to 27% of the species' change to the vacuum level. A line also depends on its structure: bonds 0.02 Å shorter moved one molecule's Hf 4f by 0.22 eV.", "substrate": {"about": "Its own lines are of a hole on one atom near the clean slab's middle, which is only 5 Å under its outermost atoms, moved by their initial-state shifts to the mean of that element's atoms there.", "binding_energy_eV": {"Hf 4f7/2": {"r²SCAN": 22.11, "HSE06": 22.1, "PBEsol": 21.76}, "O 1s": {"r²SCAN": 536.05, "HSE06": 536.04, "PBEsol": 536.18}}, "standard_deviation_of_those_atoms'_levels_in_r²SCAN_eV": {"Hf": 0.02, "O": 0.19}, "electronic_permittivity_in_the_slab's_middle_in_r²SCAN": 4.2, "change_of_the_vacuum_level_from_the_clean_face's_in_r²SCAN_eV": 0.32}, "lines": [{"line": "Al 2p3/2", "atom": "Al1", "which_is": "Al in AlMe2Cl, bonded to 2 C and Cl, and to O of the surface", "atoms_like_it_with_itself": 1, "bond_lengths_ang": {"C": [1.94, 1.95], "Cl": [2.43], "surface O": [1.8]}, "height_over_the_clean_face's_outermost_heavy_atom_ang": 1.8, "binding_energy_eV": {"r²SCAN": 78.61, "HSE06": 78.56, "PBEsol": 78.52}, "shifts": [{"from": "free AlMe2Cl's Al bonded to 2 C and Cl", "eV": {"r²SCAN": -1.85, "HSE06": -1.87, "PBEsol": -1.85}, "initial-state_part_in_r²SCAN_eV": -0.62, "final-state_part_in_r²SCAN_eV": -1.23}], "in_r²SCAN": {"bader_charge_without_and_with_the_hole_e": [2.33, 2.45], "species'_gain_of_bader_electrons_with_the_hole": 0.21, "correction_for_the_hole's_images_already_included_eV": 3.4}}, {"line": "Cl 2p3/2", "atom": "Cl2", "which_is": "Cl in AlMe2Cl, bonded to Al, and to Hf of the surface", "atoms_like_it_with_itself": 1, "bond_lengths_ang": {"Al": [2.43], "surface Hf": [2.46]}, "height_over_the_clean_face's_outermost_heavy_atom_ang": 1.3, "binding_energy_eV": {"r²SCAN": 205.01, "HSE06": 205.01, "PBEsol": 204.98}, "shifts": [{"from": "free AlMe2Cl's Cl bonded to Al", "eV": {"r²SCAN": -0.34, "HSE06": -0.32, "PBEsol": -0.39}, "initial-state_part_in_r²SCAN_eV": 1.17, "final-state_part_in_r²SCAN_eV": -1.51}], "in_r²SCAN": {"bader_charge_without_and_with_the_hole_e": [-0.75, 0.0], "species'_gain_of_bader_electrons_with_the_hole": 0.19, "correction_for_the_hole's_images_already_included_eV": 3.25}}, {"line": "C 1s", "atom": "C3", "which_is": "C in AlMe2Cl, bonded to 3 H and Al", "atoms_like_it_with_itself": 2, "bond_lengths_ang": {"H": [1.09, 1.09, 1.1], "Al": [1.94]}, "height_over_the_clean_face's_outermost_heavy_atom_ang": 3.0, "binding_energy_eV": {"r²SCAN": 288.34, "HSE06": 288.38, "PBEsol": 288.46}, "shifts": [{"from": "free AlMe2Cl's C bonded to 3 H and Al", "eV": {"r²SCAN": -1.56, "HSE06": -1.56, "PBEsol": -1.53}, "initial-state_part_in_r²SCAN_eV": -0.59, "final-state_part_in_r²SCAN_eV": -0.97}], "in_r²SCAN": {"bader_charge_without_and_with_the_hole_e": [-0.75, -1.41], "species'_gain_of_bader_electrons_with_the_hole": 0.11, "range_of_the_like_atoms'_initial-state_shifts_from_this_one_eV": [0.0, 0.12], "correction_for_the_hole's_images_already_included_eV": 3.61}}, {"line": "Hf 4f7/2", "atom": "Hf4", "which_is": "surface Hf bonded to 4 O, and to Cl of the species", "atoms_like_it_with_itself": 1, "bond_lengths_ang": {"O": [1.9, 1.95, 2.05, 2.15], "species Cl": [2.46]}, "height_over_the_clean_face's_outermost_heavy_atom_ang": -0.8, "binding_energy_eV": {"r²SCAN": 22.14, "HSE06": 22.15, "PBEsol": 21.79}, "shifts": [{"from": "the substrate's own line", "eV": {"r²SCAN": 0.02, "HSE06": 0.04, "PBEsol": 0.03}, "initial-state_part_in_r²SCAN_eV": -0.16, "final-state_part_in_r²SCAN_eV": 0.18}], "in_r²SCAN": {"bader_charge_without_and_with_the_hole_e": [2.51, 2.63], "correction_for_the_hole's_images_already_included_eV": 3.0}}, {"line": "O 1s", "atom": "O5", "which_is": "surface O bonded to 2 Hf, and to Al of the species", "atoms_like_it_with_itself": 1, "bond_lengths_ang": {"Hf": [2.03, 2.17], "species Al": [1.8]}, "height_over_the_clean_face's_outermost_heavy_atom_ang": 0.1, "binding_energy_eV": {"r²SCAN": 536.13, "HSE06": 536.1, "PBEsol": 536.22}, "shifts": [{"from": "the substrate's own line", "eV": {"r²SCAN": 0.08, "HSE06": 0.06, "PBEsol": 0.03}, "initial-state_part_in_r²SCAN_eV": -0.3, "final-state_part_in_r²SCAN_eV": 0.38}], "in_r²SCAN": {"bader_charge_without_and_with_the_hole_e": [-1.45, -0.86], "correction_for_the_hole's_images_already_included_eV": 3.12}}, {"line": "Hf 4f7/2", "atom": "Hf6", "which_is": "surface Hf bonded to 6 O", "atoms_like_it_with_itself": 1, "bond_lengths_ang": {"O": [2.03, 2.08, 2.1, 2.13, 2.17, 2.25]}, "height_over_the_clean_face's_outermost_heavy_atom_ang": -0.8, "binding_energy_eV": {"r²SCAN": 22.12, "HSE06": 22.11, "PBEsol": 21.77}, "shifts": [{"from": "the substrate's own line", "eV": {"r²SCAN": 0.0, "HSE06": 0.01, "PBEsol": 0.02}, "initial-state_part_in_r²SCAN_eV": -0.14, "final-state_part_in_r²SCAN_eV": 0.14}], "in_r²SCAN": {"bader_charge_without_and_with_the_hole_e": [2.66, 2.79], "correction_for_the_hole's_images_already_included_eV": 2.96}}], "agreement_of_the_functionals": {"shifts_whose_sign_they_agree_on": 3, "shifts_whose_sign_they_disagree_on": 0, "other_shifts_within_0.1_eV_of_zero_in_one_or_more": 3, "their_mean_span": "0.03 eV, or 5% of the shifts' mean size"}, "clean_face's_top_atoms'_binding_energies_in_r²SCAN_eV": ["O bonded to 2 Hf, 0.3 Å deep: 535.15", "Hf bonded to 5 O, 0.9 Å deep: 22.14", "Hf bonded to 6 O, 1.1 Å deep: 21.97", "O bonded to 3 Hf, 1.7 Å deep: 536.33", "O bonded to 4 Hf, 2.0 Å deep: 536.36", "O bonded to 4 Hf, 2.6 Å deep: 536.13"], "structure": {"about": "In Å, with z along the outward normal. The atoms with lines are numbered, and the rest of the species and the slab's nearest atoms follow.", "cell_ang": [[10.179, 0.0, 0.0], [0.0, 10.368, 0.0], [0.0, 0.0, 24.0]], "atoms": ["Al1 0.00 0.00 0.00", "Cl2 -2.28 0.67 -0.51", "C3 0.72 1.34 1.20", "Hf4 -3.09 1.71 -2.59", "O5 0.64 0.09 -1.68", "Hf6 2.11 1.39 -2.60", "H 0.30 1.25 2.21", "H 0.55 2.35 0.84", "H 1.81 1.22 1.31", "C -0.50 -1.82 0.51", "H 0.37 -2.42 0.80", "H -1.02 -2.39 -0.27", "H -1.18 -1.78 1.36", "O -4.25 2.93 -1.70", "O -1.63 2.77 -3.33", "Hf 0.34 -1.45 -2.97", "O 1.04 2.91 -1.77", "O -3.60 0.03 -3.66", "O 3.43 2.78 -3.40", "O 3.80 0.24 -2.10", "O 1.68 -0.14 -4.02", "O -4.02 2.55 -4.35", "O 1.10 2.39 -4.33", "O 1.25 -2.81 -1.83", "O -1.49 -2.30 -3.25", "O -1.36 5.42 -2.01", "Hf -2.81 -3.66 -2.65", "Hf -5.30 4.08 -2.92", "O -0.80 -0.30 -4.58", "Hf -2.44 3.59 -5.23", "Hf 2.59 3.55 -5.20", "O -4.09 -2.45 -1.76", "Hf 0.40 0.94 -5.60", "Hf -4.71 1.02 -5.60", "Hf -0.16 4.07 -2.84", "Hf -5.18 -1.13 -2.87"]}, "run_times": ["the ground state of a slab in VASP, in PBEsol and then r²SCAN and then HSE06, with its answer to a field (106 atoms): 1,768 s on 16 vCPUs (Intel Xeon).", "a core hole of a slab in VASP, in PBEsol and then r²SCAN and then HSE06, 6 runs (106 atoms): 835 to 1,684 s each on 16 vCPUs (AMD EPYC, Intel Xeon)."]}